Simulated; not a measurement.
{"material": "amorphous Al₃O₃N", "defect": "C in place of O", "method": "These results are calculated by density functional theory, in the hybrid HSE06 unless a key names another functional. The film is modelled by 6 periodic cells, with no surface, which were chosen from 12 for a low energy and a wide gap. First the learned potential PET-MAD-S 1.6 quenched them from the melt at about 60 K/ps, with springs to keep hot anions from pairing. r²SCAN then aged each by keeping whichever of over 100 local disturbances lowered it, and r²SCAN+rVV10 relaxed it to zero stress. Plain r²SCAN then relaxed its atoms once more. Each site is a random O atom of a cell. The film only relaxes about the defect, and isn't melted or annealed with it, so an impurity that was there during growth may be bonded otherwise. Our plane-wave PAW DFT code relaxed each charge at fixed volume and spin, first in r²SCAN (500 eV) from distorted starts and from the neighbouring charges' structures, and then in HSE06 (450 eV) from the best of those, at the k-point (¼, ¼, ¼), with Γ too for the band edges. Spin–orbit coupling and zero-point motion are left out. Charged cells have Kumagai and Oba's correction, and vertical levels that of Gake et al., both in our own code, with the film's dielectric constants from perturbation theory in r²SCAN, at Γ in one to three of its cells.", "known_error": "In our tests, mostly on vacancies, H and main-group guests in oxides and nitrides, a site's thermodynamic level in HSE06 moved by 0.05 eV in VASP at the same structures (root mean square), by 0.2 in a cell four times as large, and by 0.2 with 60% more starts, which moved a mean of six sites by 0.1. Most hardly moved, and a few by 1 eV or more. Those starts moved HSE06's vertical levels by 0.4 eV, and formation energies in both HSE06 and r²SCAN by 0.2, apart from two sites in Si₃N₄. Where we compared them, HSE06's gaps of such cells lay from about 1.5 eV under measured ones (SiO₂ and AlN) to about 1 over (Nb₂O₅), so whether a level near an edge is in a real film's gap isn't settled.", "check_against_measurements": "We found no measured level of an identified defect in an amorphous nitride. In HSE06, eleven vertical levels in amorphous oxides were 0.9 eV from measured absorption, photoemission and detrapping energies (root mean square), which misses our bar of 0.6, though an absorption also has the attraction that these leave out. The error in a change was 1.2 eV, against 2.1 for predicting none. HSE06's thermodynamic levels in two silicate glasses failed against redox potentials in melts: under 80% of pairs were in order, and changes were worse than predicting none. A melt compensates each charge and these cells don't, and the errors follow the defect's charge, by about 1 eV for each unit.", "definitions": "A level is the Fermi level at which two relaxed charges are equal in energy, whatever barrier lies between them. A vertical level keeps the atoms of its first charge, and has no attraction between electron and hole. Each method's edges are its own highest filled and lowest empty levels of the same cell with nothing added. They can be tail states, and they and the film's own traps can lie on the miscoordinated atoms that a fast quench leaves. U is the level at which a charge gains an electron less that at which it loses one. It is given only at sites where every carrier is on or beside the defect, so its mean needn't be the difference of the mean levels. A carrier counts as spread if under about half of it lies in a sphere of 15 atoms' volume. So small a cell can't hold a shallow, hydrogen-like state. A state with no unpaired electron is spin-restricted. Each method has its own state of each charge, which is the lowest that it found, except that one with a spread carrier has to be 0.7 eV lower to count, and one with a carrier trapped elsewhere 0.5 eV. Charges that weren't tried can be lower, as the film itself can trap further carriers. A bond is any contact within 0.45 Å of the covalent radii's sum that no third atom bridges at over 80°. Formation energies have the Fermi level at the method's own valence edge, and exchange atoms with graphite and O₂ molecules. They leave out what the glass itself gained, where undoing the defect shows a gain.", "charges_tried": ["+2", "+1", "0", "−1", "−2"], "sites": 6, "levels": [{"charges": "+2/+1", "above_valence_edge_in_hse06_ev": {"mean": 1.87, "standard_deviation": 0.23, "sites": 6}, "below_conduction_edge_in_hse06_ev": {"mean": 2.7, "standard_deviation": 0.34, "sites": 6}, "above_valence_edge_by_site_in_hse06_ev": [1.91, 1.6, 1.93, 2.26, 1.87, 1.67], "above_valence_edge_in_r2scan_ev": {"mean": 1.16, "standard_deviation": 0.23, "sites": 6}}, {"charges": "+1/0", "above_valence_edge_in_hse06_ev": {"mean": 2.13, "standard_deviation": 0.3, "sites": 6}, "below_conduction_edge_in_hse06_ev": {"mean": 2.44, "standard_deviation": 0.41, "sites": 6}, "above_valence_edge_by_site_in_hse06_ev": [1.82, 1.92, 2.44, 2.57, 1.97, 2.09], "above_valence_edge_in_r2scan_ev": {"mean": 1.44, "standard_deviation": 0.36, "sites": 6}, "notes_on_hse06": ["At 1 of the 6 sites neither charge is the lowest anywhere in the gap."]}, {"charges": "0/−1", "above_valence_edge_in_hse06_ev": {"mean": 2.64, "standard_deviation": 0.61, "sites": 6}, "below_conduction_edge_in_hse06_ev": {"mean": 1.93, "standard_deviation": 0.6, "sites": 6}, "above_valence_edge_by_site_in_hse06_ev": [1.66, 3.09, 3.27, 3.05, 2.24, 2.54], "above_valence_edge_in_r2scan_ev": {"mean": 1.8, "standard_deviation": 0.57, "sites": 6}}, {"charges": "−1/−2", "above_valence_edge_in_hse06_ev": {"mean": 2.96, "standard_deviation": 0.44, "sites": 6}, "below_conduction_edge_in_hse06_ev": {"mean": 1.61, "standard_deviation": 0.41, "sites": 6}, "above_valence_edge_by_site_in_hse06_ev": [2.43, 2.85, 3.46, 3.51, 2.94, 2.6], "above_valence_edge_in_r2scan_ev": {"mean": 2.36, "standard_deviation": 0.42, "sites": 6}}, {"charges": "+2/0", "above_valence_edge_in_hse06_ev": {"mean": 2.0, "standard_deviation": 0.25, "sites": 6}, "below_conduction_edge_in_hse06_ev": {"mean": 2.57, "standard_deviation": 0.36, "sites": 6}, "above_valence_edge_by_site_in_hse06_ev": [1.86, 1.76, 2.19, 2.42, 1.92, 1.88], "above_valence_edge_in_r2scan_ev": {"mean": 1.3, "standard_deviation": 0.28, "sites": 6}}, {"charges": "+1/−1", "above_valence_edge_in_hse06_ev": {"mean": 2.39, "standard_deviation": 0.43, "sites": 6}, "below_conduction_edge_in_hse06_ev": {"mean": 2.18, "standard_deviation": 0.46, "sites": 6}, "above_valence_edge_by_site_in_hse06_ev": [1.74, 2.5, 2.85, 2.81, 2.11, 2.32], "above_valence_edge_in_r2scan_ev": {"mean": 1.62, "standard_deviation": 0.43, "sites": 6}}, {"charges": "0/−2", "above_valence_edge_in_hse06_ev": {"mean": 2.8, "standard_deviation": 0.5, "sites": 6}, "below_conduction_edge_in_hse06_ev": {"mean": 1.77, "standard_deviation": 0.48, "sites": 6}, "above_valence_edge_by_site_in_hse06_ev": [2.04, 2.97, 3.36, 3.28, 2.59, 2.57], "above_valence_edge_in_r2scan_ev": {"mean": 2.08, "standard_deviation": 0.46, "sites": 6}}, {"charges": "+2/−1", "above_valence_edge_in_hse06_ev": {"mean": 2.22, "standard_deviation": 0.32, "sites": 6}, "below_conduction_edge_in_hse06_ev": {"mean": 2.35, "standard_deviation": 0.38, "sites": 6}, "above_valence_edge_by_site_in_hse06_ev": [1.8, 2.2, 2.55, 2.63, 2.03, 2.1], "above_valence_edge_in_r2scan_ev": {"mean": 1.47, "standard_deviation": 0.33, "sites": 6}}], "vertical_levels": [{"from_charge": "+2", "to_charge": "+1", "above_valence_edge_in_hse06_ev": {"mean": 3.69, "standard_deviation": 0.66, "sites": 5}, "below_conduction_edge_in_hse06_ev": {"mean": 1.0, "standard_deviation": 0.66, "sites": 5}, "above_valence_edge_by_site_in_hse06_ev": [3.54, 2.79, 4.36, 4.34, 3.44, null], "notes_on_hse06": ["At 1 of the 6 sites there is no value, as a carrier lay away from the defect, the orbital nearest the gap wasn't the defect's, the changed state wasn't found on it, or a calculation failed. The mean leaves such sites out."]}, {"from_charge": "+1", "to_charge": "+2", "above_valence_edge_in_hse06_ev": {"mean": 0.03, "standard_deviation": 0.28, "sites": 6}, "below_conduction_edge_in_hse06_ev": {"mean": 4.54, "standard_deviation": 0.42, "sites": 6}, "above_valence_edge_by_site_in_hse06_ev": [0.17, -0.39, -0.03, 0.46, 0.06, -0.12], "notes_on_hse06": ["At 3 of the 6 sites it lies within the valence band."]}, {"from_charge": "+1", "to_charge": "0", "above_valence_edge_in_hse06_ev": {"mean": 3.86, "standard_deviation": 0.45, "sites": 6}, "below_conduction_edge_in_hse06_ev": {"mean": 0.71, "standard_deviation": 0.51, "sites": 6}, "above_valence_edge_by_site_in_hse06_ev": [3.98, 3.51, 4.16, 4.47, 3.22, 3.84]}, {"from_charge": "0", "to_charge": "+1", "above_valence_edge_in_hse06_ev": {"mean": 0.4, "standard_deviation": 0.17, "sites": 5}, "below_conduction_edge_in_hse06_ev": {"mean": 4.15, "standard_deviation": 0.4, "sites": 5}, "above_valence_edge_by_site_in_hse06_ev": [null, 0.18, 0.39, 0.48, 0.64, 0.31], "notes_on_hse06": ["At 1 of the 6 sites there is no value, as a carrier lay away from the defect, the orbital nearest the gap wasn't the defect's, the changed state wasn't found on it, or a calculation failed. The mean leaves such sites out."]}, {"from_charge": "0", "to_charge": "−1", "above_valence_edge_in_hse06_ev": {"mean": 5.04, "sites": 1}, "below_conduction_edge_in_hse06_ev": {"mean": -0.38, "sites": 1}, "above_valence_edge_by_site_in_hse06_ev": [5.04, null, null, null, null, null], "notes_on_hse06": ["At 1 of the 6 sites it lies within the conduction band.", "At 5 of the 6 sites there is no value, as a carrier lay away from the defect, the orbital nearest the gap wasn't the defect's, the changed state wasn't found on it, or a calculation failed. The mean leaves such sites out."]}, {"from_charge": "−1", "to_charge": "0", "above_valence_edge_in_hse06_ev": {"mean": 0.77, "standard_deviation": 0.43, "sites": 5}, "below_conduction_edge_in_hse06_ev": {"mean": 3.78, "standard_deviation": 0.15, "sites": 5}, "above_valence_edge_by_site_in_hse06_ev": [null, 1.14, 1.12, 0.62, 0.86, 0.11], "notes_on_hse06": ["At 1 of the 6 sites there is no value, as a carrier lay away from the defect, the orbital nearest the gap wasn't the defect's, the changed state wasn't found on it, or a calculation failed. The mean leaves such sites out."]}, {"from_charge": "−1", "to_charge": "−2", "above_valence_edge_in_hse06_ev": {"mean": 4.56, "standard_deviation": 0.62, "sites": 6}, "below_conduction_edge_in_hse06_ev": {"mean": 0.01, "standard_deviation": 0.46, "sites": 6}, "above_valence_edge_by_site_in_hse06_ev": [3.86, 4.92, 5.13, 4.78, 4.98, 3.71], "notes_on_hse06": ["At 4 of the 6 sites it lies within the conduction band."]}, {"from_charge": "−2", "to_charge": "−1", "above_valence_edge_in_hse06_ev": {"mean": 1.57, "standard_deviation": 0.36, "sites": 6}, "below_conduction_edge_in_hse06_ev": {"mean": 3.0, "standard_deviation": 0.42, "sites": 6}, "above_valence_edge_by_site_in_hse06_ev": [1.14, 1.62, 1.99, 1.94, 1.18, 1.56]}], "u_by_charge_in_hse06_ev": {"+1": {"mean": 0.26, "standard_deviation": 0.22, "sites": 6}, "0": {"mean": 0.51, "standard_deviation": 0.46, "sites": 6}, "−1": {"mean": 0.32, "standard_deviation": 0.39, "sites": 6}}, "states_in_hse06": [{"charge": "+2", "sites_by_where_its_carriers_lie": {"on or beside the defect": 6}, "sites_where_it_is_the_lowest_of_the_charges_tried_somewhere_in_the_gap": 6, "sites_by_unpaired_electrons": {"0": 5, "2": 1}, "sites_by_element_with_most_spin": {"C": 1}, "sites_with_a_new_bond_between_anions": {"C–N": 5, "C–O": 1}, "spin_on_the_added_C_where_the_state_has_unpaired_electrons": {"mean": 1.17, "sites": 1}, "bonds_of_the_added_C": {"Al": {"mean_number": 2.2, "mean_length_angstrom": 2.05}, "N": {"mean_number": 1.0, "mean_length_angstrom": 1.44}, "O": {"mean_number": 0.2, "mean_length_angstrom": 1.28}}, "formation_energy_in_r2scan_ev": {"mean": 5.95, "standard_deviation": 1.02, "sites": 6}}, {"charge": "+1", "sites_by_where_its_carriers_lie": {"on or beside the defect": 6}, "sites_where_it_is_the_lowest_of_the_charges_tried_somewhere_in_the_gap": 5, "sites_by_unpaired_electrons": {"1": 6}, "sites_by_element_with_most_spin": {"C": 5, "N": 1}, "sites_with_a_new_bond_between_anions": {"C–O": 3, "C–N": 3}, "spin_on_the_added_C_where_the_state_has_unpaired_electrons": {"mean": 0.6, "standard_deviation": 0.14, "sites": 6}, "bonds_of_the_added_C": {"Al": {"mean_number": 2.3, "mean_length_angstrom": 1.99}, "O": {"mean_number": 0.5, "mean_length_angstrom": 1.42}, "N": {"mean_number": 0.5, "mean_length_angstrom": 1.51}}, "formation_energy_in_r2scan_ev": {"mean": 7.11, "standard_deviation": 0.92, "sites": 6}}, {"charge": "0", "sites_by_where_its_carriers_lie": {"on or beside the defect": 6}, "sites_where_it_is_the_lowest_of_the_charges_tried_somewhere_in_the_gap": 5, "sites_by_unpaired_electrons": {"0": 6}, "sites_with_a_new_bond_between_anions": {"C–O": 3, "C–N": 3}, "bonds_of_the_added_C": {"Al": {"mean_number": 3.5, "mean_length_angstrom": 2.02}, "O": {"mean_number": 0.5, "mean_length_angstrom": 1.64}, "N": {"mean_number": 0.5, "mean_length_angstrom": 1.7}}, "formation_energy_in_r2scan_ev": {"mean": 8.56, "standard_deviation": 0.67, "sites": 6}}, {"charge": "−1", "sites_by_where_its_carriers_lie": {"on or beside the defect": 6}, "sites_where_it_is_the_lowest_of_the_charges_tried_somewhere_in_the_gap": 5, "sites_by_unpaired_electrons": {"1": 6}, "sites_by_element_with_most_spin": {"C": 6}, "spin_on_the_added_C_where_the_state_has_unpaired_electrons": {"mean": 0.71, "standard_deviation": 0.06, "sites": 6}, "bonds_of_the_added_C": {"Al": {"mean_number": 3.5, "mean_length_angstrom": 1.96}}, "formation_energy_in_r2scan_ev": {"mean": 10.36, "standard_deviation": 0.25, "sites": 6}}, {"charge": "−2", "sites_where_it_is_the_lowest_of_the_charges_tried_somewhere_in_the_gap": 6, "sites_by_unpaired_electrons": {"0": 6}, "bonds_of_the_added_C": {"Al": {"mean_number": 4.0, "mean_length_angstrom": 1.93}}, "formation_energy_in_r2scan_ev": {"mean": 12.72, "standard_deviation": 0.52, "sites": 6}}], "film": {"cells": 6, "atoms_in_a_cell": {"Al": 48, "N": 16, "O": 48}, "atoms_of_all_its_cells_by_number_of_bonds_in_r2scan": {"Al": {"4": 186, "5": 93, "6": 9}, "N": {"3": 4, "4": 92}, "O": {"2": 8, "3": 255, "4": 25}}, "density_in_r2scan_rvv10_g_per_cm3": 3.16, "static_dielectric_constant_in_r2scan": 9.03, "electronic_dielectric_constant_in_r2scan": 3.19, "gap_in_hse06_ev": 4.57, "gap_in_r2scan_ev": 3.68, "cells_found_to_trap_one_hole_stably_with_nothing_added_in_hse06": "6 of 6", "level_of_that_hole_above_valence_edge_in_hse06_ev": {"mean": 0.97, "standard_deviation": 0.38, "sites": 6}, "cells_found_to_trap_one_electron_stably_with_nothing_added_in_hse06": "0 of 6"}, "run_times": ["a batch of r²SCAN relaxations in our DFT code, 166 runs (112 atoms): 11 to 741 s each on 16 vCPUs (AMD EPYC, Intel Xeon).", "a batch of r²SCAN single points in our DFT code, 6 runs (112 atoms): 9 to 14 s each on 16 vCPUs (AMD EPYC).", "a batch of HSE06 relaxations in our DFT code, 47 runs (2 to 112 atoms): 22 to 643 s each on 16 vCPUs (AMD EPYC).", "a batch of HSE06 single points in our DFT code, 12 runs (112 atoms): 21 to 756 s each on 16 vCPUs (AMD EPYC)."]}